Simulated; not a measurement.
{"material": "Sr₀.₅Pb₀.₅SnO₃/BaTiO₃ on BaTiO₃(001)", "family": "junctions of perovskite oxides", "design": {"substrate": "BaTiO3", "face": "001", "first": "Sr0.5Pb0.5SnO3", "second": "BaTiO3"}, "junction": "Sr₀.₅Pb₀.₅SnO₃/BaTiO₃ on BaTiO₃(001)", "structure": "perovskite", "substrate": "BaTiO₃", "face": "(001)", "method": {"program": "dft", "version": "0.2.0 for most permittivities and relaxations of superlattices", "settings": "PAW at 520 eV. Each layer is relaxed in r²SCAN as a strained bulk crystal. Its band edges are those of a dielectric-dependent hybrid, which is PBE0 with its share of exact exchange set once to the inverse of the layer's electronic permittivity in r²SCAN. r²SCAN adds the shifts from a finer k-mesh and from spin–orbit coupling. The potentials at the atoms of an r²SCAN superlattice line up the two layers, whose middles are held while the interfaces relax, and the barriers are the mean of its two interfaces'."}, "check_against_measurements": {"summary": "The barrier for holes was compared with five measured junctions (Schafranek et al., 2011; Treske et al., 2015; Baniecki et al., 2017; Kim et al., 2019; Hoffmann et al., 2026), which are too few for a verdict. Two of the five are photoemission values that their authors think 0.3 and 0.4 eV too small, and two more junctions were left out since laboratories disagree. Its mean error was 0.58 eV in a value, more than the measured values' mean size of 0.34 eV, and 0.43 eV in a change between two junctions, which beats predicting no change (0.73 eV) only through one of the five. Two barriers calculated as 1.1 eV were measured as 0.16 and 0.30 eV, and one calculated as −0.54 eV as 0.15 eV. HSE06, which hadn't been chosen beforehand, did better on the same five, with 0.37 eV in a value and 0.16 eV in a change. The barrier for electrons did worse than predicting no change, with a mean error of 1.2 eV on six junctions, whose values were derived from valence offsets and gaps, or from tunnelling fits that their authors call underestimates (Kim et al., 2017 and 2019; Cho et al., 2021). Alloys and the gaps are unchecked.", "properties": {"barrier for holes": {"bar": "missed, with too few cases, an error in a change of 0.43 eV, against a bar of 0.35 and 0.73 for predicting no change, and an error in a value of 0.58 eV, against a bar of 0.17", "least_change_taken_as_resolved": "0.75 eV"}}, "failed": {"barrier for electrons": "an error in a change of 0.83 eV, against a bar of 0.13 and 0.27 for predicting no change"}}, "warnings": "An alloy is one small ordered cell, the interfaces are undoped, and the atoms don't vibrate. Whether a layer could be grown, or would relax its strain, separate or take another structure, is untested. Each bulk layer keeps a centre of inversion, so a ferroelectric is calculated unpolarised. The superlattice's free planes can polarise. In five junctions with a titanate, barring their moves in the plane changed the r²SCAN line-up by up to 0.05 eV. Relaxed in the DFT code's r²SCAN, eleven alloys' lattice constants lay from 0.1% below to 0.8% above the interpolated ones, so an alloy's strains can be out by that much. Two B cations in equal amounts are in rock-salt order, whose gap may be far from a random alloy's. The layers share an AO plane at one interface and a BO₂ plane at the other, and the barriers are the mean of the two. Those planes leave no charge even where the cations' valences differ, so any electron gas is left out.", "definitions": "The barrier for electrons is the second layer's conduction edge less the first's, and that for holes is the first's valence edge less the second's. Of the four methods, the last is the result, and the only one that the check against measurements speaks of. The substrate only sets the lattice in the plane. Strain is positive under tension, against a lattice that in an alloy is interpolated linearly between calculated ones.", "barriers_from_the_first_layer_into_the_second_eV": {"r²SCAN": {"electrons": -0.536, "holes": 0.378}, "HSE06": {"electrons": -0.325, "holes": 0.565}, "dielectric-dependent hybrid": {"electrons": -0.464, "holes": 0.281}, "that hybrid with spin–orbit coupling": {"electrons": -0.464, "holes": 0.283}}, "calculated_alignment": "staggered (type II)", "layers": [{"material": "Sr₀.₅Pb₀.₅SnO₃", "is_an_ordered_model_of_an_alloy": true, "strains_along_the_cell_vectors_in_the_plane_percent": [-1.6, -1.6], "principal_strains_in_the_plane_percent": [-1.6, -1.6], "strain_along_the_growth_percent": 1.64, "mean_bonds_A": {"Sn–O": 2.055}, "mean_B_O_B_angles_degrees": {"in the plane": 156.9, "across the plane": 162.3}, "electronic_permittivity_r2scan": 4.71, "share_of_exact_exchange": 0.212, "orbitals_of_the_edges_r2scan": {"valence": {"O 2s": 0.009, "O 2p": 0.683, "Sn 5p": 0.017, "Pb 6s": 0.289}, "conduction": {"O 2s": 0.151, "O 2p": 0.252, "Sn 5s": 0.536, "Sr 5s": 0.016, "Pb 6s": 0.042}}, "gap_eV": {"r²SCAN": 2.331, "HSE06": 2.982, "dielectric-dependent hybrid": 3.387, "that hybrid with spin–orbit coupling": 3.368}, "structure_before_relaxing_A": {"symbols": ["O", "O", "O", "O", "O", "O", "O", "O", "O", "O", "O", "O", "Sn", "Sn", "Sn", "Sn", "Sr", "Pb", "Sr", "Pb"], "cell": [[5.649, 0.0, 0.0], [0.0, 5.649, 0.0], [0.0, 0.0, 8.198079]], "positions": [[1.271025, 1.553475, -0.204952], [4.095525, 1.271025, 0.204952], [1.553475, 4.377975, -0.204952], [4.377975, 4.095525, 0.204952], [0.28245, 0.0, 2.04952], [2.54205, 2.8245, 2.04952], [1.271025, 1.553475, 4.303992], [4.095525, 1.271025, 3.894088], [1.553475, 4.377975, 4.303992], [4.377975, 4.095525, 3.894088], [-0.28245, 0.0, 6.14856], [3.10695, 2.8245, 6.14856], [0.0, 0.0, 0.0], [2.8245, 2.8245, 0.0], [0.0, 0.0, 4.09904], [2.8245, 2.8245, 4.09904], [2.8245, 0.0, 2.04952], [0.0, 2.8245, 2.04952], [2.8245, 0.0, 6.14856], [0.0, 2.8245, 6.14856]]}, "structure_after_relaxing_A": {"symbols": ["O", "O", "O", "O", "O", "O", "O", "O", "O", "O", "O", "O", "Sn", "Sn", "Sn", "Sn", "Sr", "Pb", "Sr", "Pb"], "cell": [[5.649, 0.0, 0.0], [0.0, 5.649, 0.0], [0.0, 0.0, 8.25177]], "positions": [[1.202416, 1.621432, 7.969803], [3.98065, 1.159785, 0.187584], [1.66835, 4.489215, 8.064186], [4.446584, 4.027568, 0.281966], [0.31052, 0.07788, 2.062942], [2.500655, 2.83444, 2.062942], [1.202416, 1.621432, 4.407851], [3.98065, 1.159785, 3.938301], [1.66835, 4.489215, 4.313469], [4.446584, 4.027568, 3.843919], [5.33848, -0.07788, 6.188827], [3.148345, 2.81456, 6.188827], [0.0, 0.0, -0.0], [2.8245, 2.8245, -0.0], [0.0, 0.0, 4.125885], [2.8245, 2.8245, 4.125885], [2.857281, -0.131518, 2.062942], [0.01078, 2.716965, 2.062942], [2.791719, 0.131518, 6.188827], [-0.01078, 2.932035, 6.188827]]}}, {"material": "BaTiO₃", "is_an_ordered_model_of_an_alloy": false, "strains_along_the_cell_vectors_in_the_plane_percent": [0.0, 0.0], "principal_strains_in_the_plane_percent": [0.0, 0.0], "strain_along_the_growth_percent": -0.01, "mean_bonds_A": {"Ti–O": 1.997}, "mean_B_O_B_angles_degrees": {"in the plane": 180.0, "across the plane": 180.0}, "electronic_permittivity_r2scan": 6.04, "share_of_exact_exchange": 0.165, "orbitals_of_the_edges_r2scan": {"valence": {"O 2p": 1.0}, "conduction": {"Ti 3d": 1.0}}, "gap_eV": {"r²SCAN": 2.173, "HSE06": 3.222, "dielectric-dependent hybrid": 3.203, "that hybrid with spin–orbit coupling": 3.187}, "structure_before_relaxing_A": {"symbols": ["O", "O", "O", "O", "O", "O", "O", "O", "O", "O", "O", "O", "Ti", "Ti", "Ti", "Ti", "Ba", "Ba", "Ba", "Ba"], "cell": [[5.649, 0.0, 0.0], [0.0, 5.649, 0.0], [0.0, 0.0, 7.988]], "positions": [[1.271025, 1.553475, -0.199722], [4.095525, 1.271025, 0.199722], [1.553475, 4.377975, -0.199722], [4.377975, 4.095525, 0.199722], [0.282418, 0.0, 1.997], [2.542082, 2.8245, 1.997], [1.271025, 1.553475, 4.193722], [4.095525, 1.271025, 3.794278], [1.553475, 4.377975, 4.193722], [4.377975, 4.095525, 3.794278], [-0.282418, 0.0, 5.991], [3.106918, 2.8245, 5.991], [0.0, 0.0, 0.0], [2.8245, 2.8245, 0.0], [0.0, 0.0, 3.994], [2.8245, 2.8245, 3.994], [2.8245, 0.0, 1.997], [0.0, 2.8245, 1.997], [2.8245, 0.0, 5.991], [0.0, 2.8245, 5.991]]}, "structure_after_relaxing_A": {"symbols": ["O", "O", "O", "O", "O", "O", "O", "O", "O", "O", "O", "O", "Ti", "Ti", "Ti", "Ti", "Ba", "Ba", "Ba", "Ba"], "cell": [[5.649, 0.0, 0.0], [0.0, 5.649, 0.0], [0.0, 0.0, 7.987592]], "positions": [[1.412402, 1.412211, 7.987475], [4.236902, 1.412289, 0.000116], [1.412098, 4.236711, 7.987475], [4.236598, 4.236789, 0.000116], [0.000198, -4.3e-05, 1.996898], [2.824302, 2.824457, 1.996898], [1.412402, 1.412211, 3.993912], [4.236902, 1.412289, 3.99368], [1.412098, 4.236711, 3.993912], [4.236598, 4.236789, 3.99368], [5.648802, 4.3e-05, 5.990694], [2.824698, 2.824543, 5.990694], [0.0, 0.0, -0.0], [2.8245, 2.8245, -0.0], [-0.0, 0.0, 3.993796], [2.8245, 2.8245, 3.993796], [2.824537, -9e-06, 1.996898], [-3.7e-05, 2.824491, 1.996898], [2.824463, 9e-06, 5.990694], [3.7e-05, 2.824509, 5.990694]]}}], "superlattice": {"thicknesses_A": {"BaTiO₃": 22.0, "Sr₀.₅Pb₀.₅SnO₃": 26.8}, "atoms_held": [1, 3, 6, 8, 11, 14, 17, 20, 23, 26, 29, 31, 34, 36, 39, 42, 45, 48, 51, 53, 56, 59, 63, 66, 70, 73, 76, 79, 82, 85, 89, 92, 95, 98, 102, 105, 108, 111, 115, 118], "structure_before_relaxing_A": {"symbols": ["O", "O", "O", "O", "O", "O", "O", "O", "O", "O", "O", "O", "O", "O", "O", "O", "O", "O", "O", "O", "O", "O", "O", "O", "O", "O", "O", "O", "O", "O", "O", "O", "O", "Ti", "Ti", "Ti", "Ti", "Ti", "Ti", "Ti", "Ti", "Ti", "Ti", "Ti", "Ba", "Ba", "Ba", "Ba", "Ba", "Ba", "Ba", "Ba", "Ba", "Ba", "Ba", "O", "O", "O", "O", "O", "O", "O", "O", "O", "O", "O", "O", "O", "O", "O", "O", "O", "O", "O", "O", "O", "O", "O", "O", "O", "O", "O", "O", "O", "O", "O", "O", "O", "O", "O", "O", "O", "O", "O", "Sn", "Sn", "Sn", "Sn", "Sn", "Sn", "Sn", "Sn", "Sn", "Sn", "Sn", "Sn", "Sn", "Sr", "Sr", "Sr", "Pb", "Pb", "Pb", "Sr", "Sr", "Sr", "Sr", "Pb", "Pb", "Pb"], "cell": [[5.649, 0.0, 0.0], [0.0, 5.649, 0.0], [0.0, 0.0, 48.78413]], "positions": [[1.412402, 1.412211, 48.784014], [1.412402, 1.412211, 7.987475], [1.412402, 1.412211, 15.975067], [4.236902, 1.412289, 7.987708], [4.236902, 1.412289, 15.9753], [1.412098, 4.236711, 48.784014], [1.412098, 4.236711, 7.987475], [1.412098, 4.236711, 15.975067], [4.236598, 4.236789, 7.987708], [4.236598, 4.236789, 15.9753], [0.000198, 5.648957, 1.996898], [0.000198, 5.648957, 9.98449], [0.000198, 5.648957, 17.972082], [2.824302, 2.824457, 1.996898], [2.824302, 2.824457, 9.98449], [2.824302, 2.824457, 17.972082], [1.412402, 1.412211, 3.993912], [1.412402, 1.412211, 11.981504], [1.412402, 1.412211, 19.969096], [4.236902, 1.412289, 3.99368], [4.236902, 1.412289, 11.981272], [4.236902, 1.412289, 19.968864], [1.412098, 4.236711, 3.993912], [1.412098, 4.236711, 11.981504], [1.412098, 4.236711, 19.969096], [4.236598, 4.236789, 3.99368], [4.236598, 4.236789, 11.981272], [4.236598, 4.236789, 19.968864], [5.648802, 4.3e-05, 5.990694], [5.648802, 4.3e-05, 13.978286], [2.824698, 2.824543, 5.990694], [2.824698, 2.824543, 13.978286], [2.824698, 2.824543, 21.965878], [-0.0, -0.0, 0.0], [-0.0, -0.0, 7.987592], [-0.0, -0.0, 15.975184], [2.8245, 2.8245, 7.987592], [2.8245, 2.8245, 15.975184], [-0.0, -0.0, 3.993796], [-0.0, -0.0, 11.981388], [-0.0, -0.0, 19.96898], [2.8245, 2.8245, 3.993796], [2.8245, 2.8245, 11.981388], [2.8245, 2.8245, 19.96898], [2.824537, 5.648991, 1.996898], [2.824537, 5.648991, 9.98449], [2.824537, 5.648991, 17.972082], [5.648963, 2.824491, 1.996898], [5.648963, 2.824491, 9.98449], [5.648963, 2.824491, 17.972082], [2.824463, 9e-06, 5.990694], [2.824463, 9e-06, 13.978286], [3.7e-05, 2.824509, 5.990694], [3.7e-05, 2.824509, 13.978286], [3.7e-05, 2.824509, 21.965878], [1.202416, 1.621432, 23.746854], [1.202416, 1.621432, 31.998624], [1.202416, 1.621432, 40.250394], [3.98065, 1.159785, 24.216405], [3.98065, 1.159785, 32.468175], [3.98065, 1.159785, 40.719945], [3.98065, 1.159785, 0.187584], [1.66835, 4.489215, 23.841237], [1.66835, 4.489215, 32.093007], [1.66835, 4.489215, 40.344777], [4.446584, 4.027568, 24.310787], [4.446584, 4.027568, 32.562557], [4.446584, 4.027568, 40.814327], [4.446584, 4.027568, 0.281966], [0.31052, 0.07788, 26.091763], [0.31052, 0.07788, 34.343533], [0.31052, 0.07788, 42.595303], [2.500655, 2.83444, 26.091763], [2.500655, 2.83444, 34.343533], [2.500655, 2.83444, 42.595303], [1.202416, 1.621432, 28.436672], [1.202416, 1.621432, 36.688442], [1.202416, 1.621432, 44.940212], [3.98065, 1.159785, 27.967122], [3.98065, 1.159785, 36.218892], [3.98065, 1.159785, 44.470662], [1.66835, 4.489215, 28.34229], [1.66835, 4.489215, 36.59406], [1.66835, 4.489215, 44.84583], [4.446584, 4.027568, 27.87274], [4.446584, 4.027568, 36.12451], [4.446584, 4.027568, 44.37628], [5.33848, 5.57112, 21.965878], [5.33848, 5.57112, 30.217648], [5.33848, 5.57112, 38.469418], [5.33848, 5.57112, 46.721188], [3.148345, 2.81456, 30.217648], [3.148345, 2.81456, 38.469418], [3.148345, 2.81456, 46.721188], [-0.0, -0.0, 24.028821], [-0.0, -0.0, 32.280591], [-0.0, -0.0, 40.532361], [2.8245, 2.8245, 24.028821], [2.8245, 2.8245, 32.280591], [2.8245, 2.8245, 40.532361], [2.8245, 2.8245, 0.0], [-0.0, -0.0, 28.154706], [-0.0, -0.0, 36.406476], [-0.0, -0.0, 44.658246], [2.8245, 2.8245, 28.154706], [2.8245, 2.8245, 36.406476], [2.8245, 2.8245, 44.658246], [2.857281, 5.517482, 26.091763], [2.857281, 5.517482, 34.343533], [2.857281, 5.517482, 42.595303], [0.01078, 2.716965, 26.091763], [0.01078, 2.716965, 34.343533], [0.01078, 2.716965, 42.595303], [2.791719, 0.131518, 21.965878], [2.791719, 0.131518, 30.217648], [2.791719, 0.131518, 38.469418], [2.791719, 0.131518, 46.721188], [5.63822, 2.932035, 30.217648], [5.63822, 2.932035, 38.469418], [5.63822, 2.932035, 46.721188]]}, "structure_after_relaxing_A": {"symbols": ["O", "O", "O", "O", "O", "O", "O", "O", "O", "O", "O", "O", "O", "O", "O", "O", "O", "O", "O", "O", "O", "O", "O", "O", "O", "O", "O", "O", "O", "O", "O", "O", "O", "Ti", "Ti", "Ti", "Ti", "Ti", "Ti", "Ti", "Ti", "Ti", "Ti", "Ti", "Ba", "Ba", "Ba", "Ba", "Ba", "Ba", "Ba", "Ba", "Ba", "Ba", "Ba", "O", "O", "O", "O", "O", "O", "O", "O", "O", "O", "O", "O", "O", "O", "O", "O", "O", "O", "O", "O", "O", "O", "O", "O", "O", "O", "O", "O", "O", "O", "O", "O", "O", "O", "O", "O", "O", "O", "O", "Sn", "Sn", "Sn", "Sn", "Sn", "Sn", "Sn", "Sn", "Sn", "Sn", "Sn", "Sn", "Sn", "Sr", "Sr", "Sr", "Pb", "Pb", "Pb", "Sr", "Sr", "Sr", "Sr", "Pb", "Pb", "Pb"], "cell": [[5.649, 0.0, 0.0], [0.0, 5.649, 0.0], [0.0, 0.0, 48.78413]], "positions": [[1.413029, 1.348187, 48.623659], [1.412402, 1.412211, 7.987475], [1.468013, 1.433438, 15.977557], [4.236902, 1.412289, 7.987708], [4.294447, 1.393906, 15.985675], [1.382313, 4.275311, 48.654396], [1.412098, 4.236711, 7.987475], [1.468266, 4.219698, 15.976594], [4.236598, 4.236789, 7.987708], [4.296473, 4.256197, 15.985745], [0.036422, 5.64706, 1.994656], [0.000198, 5.648957, 9.98449], [0.016895, 5.649072, 17.981235], [2.787338, 2.798862, 2.021238], [2.824302, 2.824457, 9.98449], [2.812667, 2.826173, 17.975594], [1.39245, 1.36475, 4.006325], [1.412402, 1.412211, 11.981504], [1.381109, 1.372892, 20.018357], [4.257938, 1.361366, 3.982949], [4.236902, 1.412289, 11.981272], [4.19106, 1.433938, 19.954626], [1.431608, 4.18771, 4.00192], [1.412098, 4.236711, 11.981504], [1.365983, 4.261632, 20.015639], [4.214822, 4.183447, 3.979357], [4.236598, 4.236789, 11.981272], [4.161513, 4.242307, 19.962315], [5.644722, -0.012631, 6.004839], [5.648802, 4.3e-05, 13.978286], [2.82836, 2.813704, 5.989935], [2.824698, 2.824543, 13.978286], [2.879901, 2.801506, 21.935083], [-0.023847, 0.013857, -0.088634], [0.0, 0.0, 7.987592], [-0.098518, 0.001199, 15.979791], [2.8245, 2.8245, 7.987592], [2.722398, 2.826164, 15.980832], [0.004559, 0.10763, 3.965898], [0.0, 0.0, 11.981388], [0.092809, 0.007633, 19.983251], [2.819285, 2.928916, 4.011951], [2.8245, 2.8245, 11.981388], [2.929785, 2.834221, 19.979976], [2.82185, 5.669685, 2.000543], [2.824537, 5.648991, 9.98449], [2.823421, 5.653361, 17.97387], [5.646093, 2.854911, 1.99294], [5.648963, 2.824491, 9.98449], [5.650333, 2.827825, 17.975176], [2.825942, 0.018255, 6.002814], [2.824463, 9e-06, 13.978286], [-0.001688, 2.841938, 6.00195], [3.7e-05, 2.824509, 13.978286], [0.020859, 2.843625, 21.929908], [1.19402, 1.621723, 23.944695], [1.202416, 1.621432, 31.998624], [1.198478, 1.623149, 40.263412], [3.9824, 1.140942, 24.093991], [3.98065, 1.159785, 32.468175], [3.974153, 1.153698, 40.708219], [4.290292, 1.391967, -0.018693], [1.684089, 4.489745, 23.861281], [1.66835, 4.489215, 32.093007], [1.668664, 4.489626, 40.357585], [4.453491, 4.011928, 24.201292], [4.446584, 4.027568, 32.562557], [4.444428, 4.026988, 40.806844], [4.249863, 4.302159, 0.011469], [0.245331, 0.06397, 26.097366], [0.31052, 0.07788, 34.343533], [0.27764, 0.083593, 42.595644], [2.545355, 2.849892, 26.095382], [2.500655, 2.83444, 34.343533], [2.525385, 2.820451, 42.592459], [1.18137, 1.641151, 28.38781], [1.202416, 1.621432, 36.688442], [1.150695, 1.663638, 44.875954], [3.959103, 1.142147, 27.981462], [3.98065, 1.159785, 36.218892], [3.951665, 1.110456, 44.536607], [1.677021, 4.502014, 28.324303], [1.66835, 4.489215, 36.59406], [1.708628, 4.513975, 44.80253], [4.464545, 4.00808, 27.922709], [4.446584, 4.027568, 36.12451], [4.491727, 3.974877, 44.464842], [5.515123, 5.64055, 21.934605], [5.349574, 5.576612, 30.221022], [5.33848, 5.57112, 38.469418], [5.482525, 5.577798, 46.737562], [3.138334, 2.807671, 30.220212], [3.148345, 2.81456, 38.469418], [3.065857, 2.832497, 46.69386], [0.017054, -0.016494, 24.029619], [0.0, 0.0, 32.280591], [-0.00516, -0.003255, 40.529029], [2.824589, 2.810012, 24.027381], [2.8245, 2.8245, 32.280591], [2.829293, 2.82341, 40.526991], [2.821824, 2.833726, -0.049672], [-0.00961, -0.004426, 28.159898], [0.0, 0.0, 36.406476], [0.013836, -0.010771, 44.662245], [2.832646, 2.82895, 28.158227], [2.8245, 2.8245, 36.406476], [2.817954, 2.805988, 44.648718], [2.84885, 5.538318, 26.063336], [2.857281, 5.517482, 34.343533], [2.856493, 5.517057, 42.594308], [0.061222, 2.697208, 26.088657], [0.01078, 2.716965, 34.343533], [0.033627, 2.701677, 42.607283], [2.862395, 0.027935, 21.885341], [2.792224, 0.129273, 30.215577], [2.791719, 0.131518, 38.469418], [2.822401, 0.038281, 46.766162], [5.632706, 2.932581, 30.2067], [5.63822, 2.932035, 38.469418], [5.59793, 2.898728, 46.754266]]}}, "run_times": ["r²SCAN relaxation of a strained layer in the DFT code, 4 runs (20 atoms): 22 to 77 s each on 16 vCPUs (AMD EPYC, Intel Xeon).", "r²SCAN bands and permittivity of a strained layer in the DFT code, 2 runs (20 atoms): 106 to 230 s each on 16 vCPUs (Intel Xeon).", "r²SCAN, HSE06, dielectric-dependent hybrid and spin–orbit levels of a strained layer in the DFT code, 2 runs (20 atoms): 122 to 389 s each on 16 vCPUs (AMD EPYC, Intel Xeon).", "r²SCAN relaxation of the superlattice (120 atoms): 467 s on 16 vCPUs (Intel Xeon)."]}